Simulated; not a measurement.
{"formula": "BaGe2", "space_group": "Pnma", "property": "band gap", "method": {"name": "HSE06, without phonons or spin–orbit coupling, but for the values that name the coupling", "program": "dft"}, "notes": ["HSE06's band edges were sought on its k-mesh, at points where the ground state's bands lie at or near their edges, and where its own levels pointed to a narrower gap. So a place that symmetry doesn't fix is usually taken from those bands, and is only rough.", "Coordinates of k are in the reciprocal axes of the conventional cell."], "values": {"band_gap_eV": 0.99, "gap_type": "indirect", "valence_top_at": "near k = (0, 0.33, 0)", "conduction_bottom_at": "zone-boundary point k = (0, 0.5, 0.5)", "least_direct_gap_eV": 1.11, "least_direct_gap_at": "near k = (0, 0.43, 0)", "band_gap_with_spin_orbit_eV": 0.99}, "measured": ["Measured: band gap 1.0 eV (orthorhombic)."], "structure": {"cell": {"a": 9.181, "b": 6.844, "c": 11.704}, "sites": [["Ba", "4c", 0.0137, 0.25, 0.1918], ["Ba", "4c", 0.3457, 0.25, 0.9057], ["Ge", "4c", 0.1955, 0.25, 0.4608], ["Ge", "4c", 0.422, 0.25, 0.5908], ["Ge", "8d", 0.1933, 0.0647, 0.6482]], "relaxed_in": "r²SCAN", "starting_structure": "a calculated one from the Materials Project"}, "ground_state": {"method": "r²SCAN", "program": "dft", "energy_above_hull_meV_per_atom": 0, "band_gap_eV": 0.81, "magnetic_order": "none"}, "notes_on_the_results": {"notes": ["Spin–orbit coupling doesn't change the gap in r²SCAN on this structure, and so is taken not to change HSE06's."], "on_the_method": {"known_error": "In our tests on 27 semiconductors to which it gave under 1 eV, HSE06 missed the measured gap by 0.2 eV on average."}}, "run_times": {"this_property": ["HSE06 single point with band energies (24 atoms, 18 k-points, bands at 3 k-points): 37 s on 32 vCPUs (AMD EPYC).", "r²SCAN+SOC single point with band energies (24 atoms, 24 k-points, with a search for the band edges over many further k-points): 64 s on 16 vCPUs (AMD EPYC).", "Together these used 37 vCPU-minutes.", "Of these, the runs added for a study of the band edges with spin–orbit coupling (methods run: r²SCAN+SOC) used 17 vCPU-minutes.", "A calculation may also rest on runs that weren't added for it."]}}